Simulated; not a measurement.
{"material": "amorphous SiO₂/largely crystalline HfO₂ with an oxide layer of 75% V and 25% Lu", "family": "dipole layers between amorphous silica and largely crystalline hafnia", "design": {"dopant": "Lu", "codopant": "V", "share": 75}, "added_cations_1e14_per_cm2": {"Lu": 1.81, "V": 5.44}, "method": "Learned potentials made this structure. NEP89 quenched the two films, and PET-MAD relaxed them, and then, with every mass set to 25 u, melted the middle of the stack at 5000 K, held it at 3200 K for 4.5 ps, cooled it to 1400 K in 9 ps and then to 100 K, and relaxed it. r²SCAN at 500 eV (PAW, Γ point, dipole correction) then relaxed it for up to 12 steps, towards 0.12 eV/Å. Atoms tagged 0 stayed where the potentials put them, and those tagged 2 moved as one body. The undoped stacks' and crystalline oxides' values were calculated beforehand in the DFT code, with the same PAW files. A threshold shift is the vacuum step of a blank, which is the same stack with a layer of HfO₂, less this stack's.", "check_against_measurements": "This method missed its check: for six elements, differences between mean shifts were 0.32 V off, where 0.25 was allowed and predicting no change gives 0.44. That supports a large change's direction, and not its size. The other quantities are unchecked. No measured shift was compared for Lu. No measured shift was compared for V.", "limits": "There is no silicon channel, gate metal or fixed charge, and the layer was put at the interface by hand. The potentials have no explicit long-range electrostatics. PET-MAD's energies favour large dipoles more than r²SCAN's do, so it probably exaggerates differences between layers. The slab's free faces can set its gap. The melt's height is fixed by an assumed volume for each oxide, which the added thickness mostly repeats.", "note": "This is one small glass. Its step scatters from glass to glass by 0.6 to 1.2 V, depending on the layer, so only the mean of many is a prediction. A state's shares are as the DFT code divides it among the atoms, and another division would give other shares.", "zero_of_the_shifts": "The blank only adds HfO₂ to HfO₂, which should shift nothing, yet its vacuum step lies 0.26 ± 0.05 V from that of the stack with no layer, for an unknown cause. So the zero of these shifts is unsure by about that much, and those from the blank were mostly more negative than the measured ones. This layer's mean shift is negative from the blank and positive from the stack with no layer, so the calculation doesn't show which way it moves a threshold.", "threshold_shift_of_all_cells_V": {"mean": -0.112, "standard_error": 0.066, "cells": 127, "mean_from_the_stack_with_no_layer": 0.15}, "r2SCAN": {"vacuum_step_hafnia_less_silica_eV": -0.512, "slab_gap_eV": 2.122, "highest_filled_state_shares": {"Si": 0.0, "O": 0.95, "Hf": 0.05, "Lu": 0.0, "V": 0.0}, "lowest_empty_state_shares": {"Si": 0.0, "O": 0.27, "Hf": 0.01, "Lu": 0.01, "V": 0.72}, "threshold_shift_V": -1.42, "largest_force_left_eV_per_angstrom": 0.357, "dopants": {"Lu": {"effective_coordination_number": 5.32, "oxygen_bond_angstrom": 2.22, "share_of_its_oxygens_on_Si": 0.4, "share_of_its_oxygens_on_Hf": 0.3}, "V": {"effective_coordination_number": 3.65, "oxygen_bond_angstrom": 1.701, "share_of_its_oxygens_on_Si": 0.14, "share_of_its_oxygens_on_Hf": 0.48}}, "Si_O_Si_bridges": 43, "oxygens_on_one_Si": 9, "O_O_bonds": 0}, "structure_from_the_learned_potentials": {"cell_angstrom": [10.5, 10.5, 30.0], "elements": "Si O O O O Si Si O O O Si O Si O O Si Si O Si Si O O O O O O O Si O O Si O O O O O O O Si O Si Si O O Si O Si O O O O Si O O O O Si O O O Si O O Si O O Si O O Si Si Si O Hf Hf O O O O O O O O Hf O Hf O O O O O Hf O Hf O Hf O O O O O Hf Hf O O Hf Hf O O O O O Hf Hf O O O O Hf Hf O O O O Hf Hf O O O O Hf Hf O O Hf Hf O Hf Hf O O O Hf O O Lu V O O O O O O V V V O O O O V V O O O O Lu O O O", "tags": "00000101101101110010101010110010110000110110010101101101111000011010010022122212111111222121212112212111221211122211112212211211122222211221221111111111111111111111111111", "positions_angstrom": [[2.89, 8.423, 5.914], [7.888, 6.806, 6.262], [8.286, 2.009, 7.24], [9.665, 8.575, 5.766], [4.387, 8.602, 5.339], [9.149, 1.363, 12.547], [6.776, 9.222, 8.796], [4.214, 3.251, 9.942], [2.286, 6.466, 17.184], [8.072, 8.752, 7.932], [9.384, 6.812, 16.588], [9.968, 3.585, 9.903], [1.938, 3.24, 6.981], [7.373, 10.091, 10.054], [7.753, 6.169, 13.129], [9.046, 4.9, 9.922], [1.843, 8.073, 8.455], [3.144, 2.26, 6.501], [8.63, 6.733, 11.996], [1.388, 6.0, 6.456], [6.438, 2.18, 10.641], [4.971, 0.527, 5.749], [0.51, 4.378, 13.549], [1.742, 9.541, 5.557], [7.647, 4.554, 10.67], [8.966, 5.626, 8.45], [9.646, 6.001, 11.001], [7.038, 3.35, 11.641], [0.643, 9.047, 7.914], [0.4, 2.81, 6.677], [0.144, 2.112, 10.106], [2.182, 4.626, 6.218], [3.805, 8.935, 11.342], [8.285, 2.718, 12.467], [7.006, 9.18, 5.504], [5.868, 2.868, 6.193], [1.496, 6.551, 7.987], [10.315, 5.756, 6.158], [2.273, 8.414, 11.54], [8.67, 8.267, 11.566], [8.16, 8.385, 6.337], [7.589, 9.512, 11.592], [8.157, 0.084, 12.641], [10.125, 0.452, 6.286], [8.85, 5.644, 6.827], [1.674, 2.312, 10.656], [0.329, 9.528, 6.376], [1.759, 8.307, 10.021], [4.987, 1.571, 8.252], [9.944, 1.157, 11.174], [2.227, 6.939, 12.17], [9.874, 1.693, 7.258], [6.636, 9.084, 18.193], [6.227, 8.819, 12.137], [2.157, 7.042, 5.479], [5.918, 8.071, 9.697], [5.169, 8.065, 11.15], [2.644, 4.775, 11.025], [2.44, 7.773, 14.705], [5.635, 9.435, 7.669], [4.702, 1.822, 6.66], [6.578, 3.609, 8.555], [3.113, 8.473, 7.531], [3.358, 5.781, 12.09], [10.261, 1.55, 13.721], [1.97, 3.516, 8.566], [2.638, 3.486, 10.056], [10.328, 1.296, 8.743], [8.047, 4.34, 6.363], [5.559, 2.618, 9.363], [7.188, 3.207, 7.085], [5.518, 9.542, 6.055], [3.444, 2.179, 22.834], [10.443, 0.709, 24.227], [3.465, 3.718, 20.281], [6.939, 2.178, 22.838], [5.188, 4.666, 24.604], [5.194, 7.107, 24.654], [5.723, 7.402, 14.933], [5.195, 9.916, 24.6], [1.608, 0.928, 17.249], [8.046, 7.726, 16.098], [9.342, 1.155, 20.206], [3.318, 9.699, 20.414], [1.402, 9.283, 12.614], [0.017, 4.23, 19.97], [10.44, 4.706, 22.646], [10.438, 7.43, 22.841], [10.448, 9.958, 22.642], [2.128, 0.848, 20.607], [1.696, 9.913, 24.598], [7.252, 5.217, 20.57], [3.441, 4.707, 22.648], [5.748, 0.418, 17.921], [10.441, 2.181, 22.84], [7.828, 2.172, 19.62], [1.42, 8.714, 20.986], [3.441, 7.428, 22.844], [8.689, 4.666, 24.602], [6.832, 4.212, 18.866], [6.946, 7.426, 22.835], [2.638, 2.723, 17.237], [10.272, 7.653, 19.816], [5.078, 8.877, 21.027], [1.695, 1.854, 24.65], [3.444, 0.708, 24.225], [5.165, 4.687, 17.583], [8.687, 7.11, 24.661], [3.577, 4.373, 16.381], [5.572, 9.722, 16.089], [9.217, 5.891, 20.193], [3.447, 9.952, 22.643], [6.942, 5.96, 24.231], [8.69, 3.296, 23.129], [4.1, 0.122, 18.886], [8.61, 3.555, 20.985], [5.284, 3.549, 21.031], [1.587, 3.489, 21.069], [6.94, 0.711, 24.229], [8.691, 8.546, 23.126], [10.5, 6.463, 15.506], [1.689, 4.662, 24.602], [8.695, 9.919, 24.594], [6.7, 6.969, 20.078], [8.13, 3.675, 16.955], [1.691, 8.544, 23.126], [6.637, 0.563, 19.823], [1.186, 6.112, 19.752], [0.544, 9.474, 15.592], [5.189, 1.859, 24.656], [5.19, 3.298, 23.129], [5.194, 8.544, 23.127], [1.685, 7.105, 24.656], [6.942, 9.956, 22.646], [10.437, 5.958, 24.232], [6.886, 8.963, 20.193], [8.854, 8.708, 20.862], [1.692, 3.296, 23.126], [3.438, 5.958, 24.234], [9.492, 0.638, 17.061], [8.689, 1.859, 24.656], [6.942, 4.704, 22.647], [0.354, 0.12, 20.74], [5.641, 6.695, 17.358], [9.936, 7.625, 17.891], [5.892, 5.322, 14.085], [4.617, 0.383, 15.114], [1.296, 3.294, 15.717], [3.943, 5.459, 19.303], [5.443, 1.026, 13.933], [9.044, 3.448, 15.217], [4.766, 6.528, 11.57], [7.116, 1.948, 17.658], [0.058, 3.139, 14.514], [2.618, 6.541, 18.778], [0.33, 10.31, 17.24], [3.066, 8.102, 19.084], [0.342, 9.65, 18.933], [5.939, 3.927, 12.602], [6.37, 4.342, 16.009], [1.753, 9.204, 14.392], [6.334, 7.914, 16.384], [3.64, 5.292, 13.601], [2.982, 10.407, 14.57], [4.248, 2.989, 18.546], [9.389, 3.261, 18.549], [1.938, 5.559, 15.158], [1.697, 3.709, 18.654], [4.388, 1.511, 16.404], [8.682, 5.506, 17.186]]}, "structure_after_r2SCAN": {"cell_angstrom": [10.5, 10.5, 30.0], "elements": "Si O O O O Si Si O O O Si O Si O O Si Si O Si Si O O O O O O O Si O O Si O O O O O O O Si O Si Si O O Si O Si O O O O Si O O O O Si O O O Si O O Si O O Si O O Si Si Si O Hf Hf O O O O O O O O Hf O Hf O O O O O Hf O Hf O Hf O O O O O Hf Hf O O Hf Hf O O O O O Hf Hf O O O O Hf Hf O O O O Hf Hf O O O O Hf Hf O O Hf Hf O Hf Hf O O O Hf O O Lu V O O O O O O V V V O O O O V V O O O O Lu O O O", "tags": "00000101101101110010101010110010110000110110010101101101111000011010010022122212111111222121212112212111221211122211112212211211122222211221221111111111111111111111111111", "positions_angstrom": [[2.89, 8.423, 5.914], [7.888, 6.806, 6.262], [8.286, 2.009, 7.24], [9.665, 8.575, 5.766], [4.387, 8.602, 5.339], [9.132, 1.447, 12.574], [6.776, 9.222, 8.796], [4.202, 3.264, 9.934], [2.384, 6.92, 17.062], [8.072, 8.752, 7.932], [9.557, 7.336, 16.418], [9.979, 3.613, 9.878], [1.938, 3.24, 6.981], [7.358, 10.131, 10.036], [7.782, 6.287, 13.067], [9.048, 4.919, 9.922], [1.843, 8.073, 8.455], [3.144, 2.26, 6.501], [8.702, 6.836, 11.966], [1.388, 6.0, 6.456], [6.41, 2.223, 10.667], [4.971, 0.527, 5.749], [0.29, 4.478, 13.123], [1.742, 9.541, 5.557], [7.655, 4.57, 10.663], [8.966, 5.626, 8.45], [9.652, 6.063, 10.946], [7.006, 3.41, 11.654], [0.643, 9.047, 7.914], [0.4, 2.81, 6.677], [0.134, 2.137, 10.103], [2.182, 4.626, 6.218], [3.854, 9.0, 11.299], [8.224, 2.767, 12.501], [7.006, 9.18, 5.504], [5.868, 2.868, 6.193], [1.496, 6.551, 7.987], [10.315, 5.756, 6.158], [2.315, 8.509, 11.503], [8.74, 8.365, 11.527], [8.16, 8.385, 6.337], [7.624, 9.58, 11.579], [8.174, 0.134, 12.658], [10.125, 0.452, 6.286], [8.85, 5.644, 6.827], [1.665, 2.345, 10.662], [0.329, 9.528, 6.376], [1.792, 8.341, 10.003], [4.987, 1.571, 8.252], [9.91, 1.228, 11.19], [2.222, 7.035, 12.144], [9.874, 1.693, 7.258], [6.79, 9.755, 17.966], [6.274, 8.846, 12.105], [2.157, 7.042, 5.479], [5.954, 8.061, 9.68], [5.204, 8.112, 11.125], [2.642, 4.842, 10.973], [2.695, 8.179, 14.576], [5.635, 9.435, 7.669], [4.702, 1.822, 6.66], [6.578, 3.609, 8.555], [3.113, 8.473, 7.531], [3.34, 5.863, 12.026], [10.231, 1.727, 13.739], [1.97, 3.516, 8.566], [2.631, 3.511, 10.054], [10.328, 1.296, 8.743], [8.047, 4.34, 6.363], [5.551, 2.629, 9.366], [7.188, 3.207, 7.085], [5.518, 9.542, 6.055], [3.456, 2.914, 22.57], [10.455, 1.444, 23.963], [3.374, 3.663, 20.001], [6.951, 2.914, 22.575], [5.2, 5.402, 24.34], [5.206, 7.843, 24.391], [5.802, 7.692, 14.751], [5.207, 10.651, 24.336], [1.551, 1.382, 16.861], [8.111, 8.072, 15.971], [9.177, 1.69, 20.193], [3.386, 10.266, 20.1], [1.449, 9.461, 12.482], [-0.03, 4.899, 19.758], [10.452, 5.442, 22.383], [10.45, 8.165, 22.578], [10.46, 10.693, 22.379], [2.333, 1.64, 20.232], [1.708, 10.648, 24.334], [7.337, 5.987, 20.344], [3.452, 5.443, 22.385], [5.78, 1.004, 17.647], [10.453, 2.917, 22.577], [7.705, 2.794, 19.547], [1.438, 9.499, 20.719], [3.453, 8.163, 22.58], [8.701, 5.402, 24.339], [6.915, 4.844, 18.727], [6.957, 8.161, 22.572], [2.735, 3.113, 16.891], [10.366, 8.384, 19.585], [5.109, 9.564, 20.777], [1.707, 2.59, 24.387], [3.456, 1.444, 23.962], [5.191, 5.143, 17.503], [8.699, 7.846, 24.398], [3.708, 4.84, 16.199], [5.603, 10.076, 15.846], [9.235, 6.635, 19.963], [3.459, 10.688, 22.38], [6.954, 6.695, 23.967], [8.702, 4.032, 22.865], [4.059, 0.509, 18.443], [8.654, 4.269, 20.768], [5.203, 3.911, 20.758], [1.524, 4.136, 20.79], [6.952, 1.446, 23.966], [8.703, 9.282, 22.863], [10.604, 6.952, 15.266], [1.701, 5.398, 24.339], [8.707, 10.654, 24.331], [6.671, 7.671, 19.836], [8.263, 4.239, 16.869], [1.702, 9.279, 22.863], [6.457, 1.208, 19.611], [1.164, 6.71, 19.527], [0.661, 9.794, 15.384], [5.201, 2.595, 24.393], [5.202, 4.034, 22.865], [5.206, 9.28, 22.864], [1.697, 7.84, 24.393], [6.954, 10.691, 22.382], [10.448, 6.694, 23.968], [6.939, 9.652, 19.952], [8.882, 9.33, 20.605], [1.704, 4.032, 22.863], [3.45, 6.693, 23.97], [9.451, 0.975, 16.66], [8.701, 2.594, 24.392], [6.954, 5.439, 22.384], [0.419, 0.952, 20.504], [5.66, 7.21, 17.24], [10.14, 8.367, 17.578], [5.874, 5.552, 14.0], [4.712, 0.716, 14.809], [1.458, 3.798, 15.358], [3.893, 5.73, 19.109], [5.564, 1.208, 13.581], [9.162, 3.846, 15.161], [4.764, 6.584, 11.525], [7.212, 2.529, 17.54], [0.081, 3.419, 14.317], [2.702, 6.939, 18.677], [0.303, 10.724, 16.967], [3.171, 8.49, 19.049], [0.31, 10.407, 18.773], [5.923, 4.055, 12.592], [6.508, 4.868, 15.956], [1.888, 9.55, 14.233], [6.38, 8.311, 16.17], [3.627, 5.43, 13.542], [3.031, 10.842, 14.308], [4.376, 3.276, 18.219], [9.435, 3.715, 18.467], [2.068, 6.024, 15.099], [1.818, 4.003, 18.346], [4.558, 1.966, 15.992], [9.098, 5.999, 17.185]]}, "run_times": ["melt and quench of 2 cells with the learned potential PET-MAD, 64 runs (170 atoms): 2,165 to 5,495 s each on 4 vCPUs (AMD EPYC, Intel Xeon).", "r²SCAN relaxation, 128 runs (170 atoms): 115 to 897 s each on 16 vCPUs (AMD EPYC, Intel Xeon).", "HSE06 single point, 4 runs (170 atoms): 672 to 1,406 s each on 16 vCPUs (AMD EPYC, Intel Xeon)."]}